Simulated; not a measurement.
{"formula": "MnPd4Ag3", "space_group": "I4/mmm", "property": "relaxed structure and formation energy", "method": {"name": "r²SCAN", "program": "dft", "known_error": "On magnetic metals in our tests, it missed measured formation enthalpies by 0.08 eV per atom and volumes by 2% on average. Its competing phases and elements may have used any of our builds. Put on one zero, their energies agreed within 0.13 meV per atom in nine of ten, but about one magnetic run in fifty ended in another state."}, "notes": ["A learned potential took the relaxation's first steps, and DFT finished it. No distortion of lower symmetry was looked for, except any that an order of spins or orbitals brings, so the crystal may be unstable against one.", "The hull is built from a list of measured and predicted phases of these elements, in the same method. Most of those were relaxed by a learned potential and then loosely by DFT, which in a few left the potential's cell as it was.", "In our tests the cohesive energies of 22 transition metals missed by 0.4 eV per atom on average, and a compound carries its elements' errors in proportion.", "The states at the Fermi level are averaged over about 0.1 eV.", "A label such as Ag1 counts that element's sites, in the structure's order.", "The formation energy is relative to antiferromagnetic δ-Mn (lower in r²SCAN than its usual form), fcc Pd (ferromagnetic in r²SCAN, unlike the real metal; the moments lower that metal by about 10 meV per Pd atom) and fcc Ag.", "Our list of phases has no other structure of this formula, so none was compared.", "r²SCAN can give a metal moments that are too large, or that the real one lacks, and can choose the wrong order."], "values": {"formation_energy_eV_per_atom": -0.191, "energy_above_hull_meV_per_atom": 29, "cohesive_energy_eV_per_atom": 3.72, "band_gap_eV": 0.0, "states_at_fermi_level_per_eV_per_atom": 0.32, "unenhanced_sommerfeld_coefficient_mJ_per_K2_per_mol_of_atoms": 0.74, "density_g_per_cm3": 10.59, "volume_Å3_per_atom": 15.76, "magnetic_order": "ferromagnetic", "kind_of_order_is_decided_in_this_method": true, "net_moment_μB_per_formula_unit": 4.74, "dimensions_of_bonding": 3, "is_polar": false, "nearest_neighbours_Å": {"Mn–Pd": 2.74, "Pd–Ag": 2.74}, "neighbours": {"Mn": "8 Pd at 2.74 Å and 4 Ag at 2.89 Å [cuboctahedron]", "Pd": "2 Mn at 2.74 Å, 6 Ag (2 at 2.74, 2 at 2.82 and 2 at 2.83 Å) and 4 Pd at 2.89 Å [cuboctahedron]", "Ag1": "8 Pd at 2.74 Å and 4 Mn at 2.89 Å [cuboctahedron]", "Ag2": "8 Pd (4 at 2.82 and 4 at 2.83 Å) and 4 Ag at 2.89 Å [cuboctahedron]"}, "lowest_mixture_of_other_formulas": [{"formula": "PdAg3", "space_group": "P4/mmm", "share_of_atoms": 0.5, "formation_energy_eV_per_atom": -0.075, "structure_is_by_analogy": true}, {"formula": "MnPd3", "space_group": "I4/mmm", "share_of_atoms": 0.5, "formation_energy_eV_per_atom": -0.364, "structure_is_from": "the Materials Project"}], "energy_above_that_mixture_meV_per_atom": 29}, "structure": {"cell": {"a": 4.093, "c": 15.056}, "sites": [["Mn", "2a", 0, 0, 0], ["Pd", "8g", 0, 0.5, 0.1208], ["Ag", "2b", 0, 0, 0.5], ["Ag", "4e", 0, 0, 0.2503]], "relaxed_in": "r²SCAN", "before_relaxation": {"source": "a calculated one from the Alexandria database", "space_group": "I4/mmm", "cell": {"a": 4.078, "c": 15.524}, "sites": [["Mn", "2a", 0, 0, 0], ["Pd", "8g", 0, 0.5, 0.1203], ["Ag", "2b", 0, 0, 0.5], ["Ag", "4e", 0, 0, 0.2504]]}}, "run_times": {"relaxation_and_ground_state": ["The learned potential PET-OMat, first guess at the structure, which DFT may not use (8 atoms): 11 s on 4 vCPUs (Intel Xeon).", "r²SCAN single point, 6 runs (8 atoms, spin-polarised): from 11 s (64 k-points) to 42 s (800 k-points) on 4 vCPUs (AMD EPYC), summing to 2.3 min.", "r²SCAN single point, 5 runs (spin-polarised): from 13 s (16 atoms, 196 k-points, light settings) to 48 s (16 atoms, 400 k-points) on 16 vCPUs (AMD EPYC), summing to 2.4 min.", "r²SCAN relaxation (8 atoms, 400 k-points, spin-polarised, 5 steps): 15 s on 16 vCPUs (AMD EPYC).", "r²SCAN single point with band energies (8 atoms, 800 k-points, bands at 172 k-points, spin-polarised): 18 s on 16 vCPUs (AMD EPYC).", "Together these used 57 vCPU-minutes."]}}